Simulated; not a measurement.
{"formula": "Sr5(PO4)3F", "space_group": "P6_3/m", "property": "Seebeck coefficient against doping and temperature", "of": {"carriers": "holes"}, "method": {"name": "Boltzmann equation at a constant relaxation time, on r²SCAN's bands with spin–orbit coupling", "program": "The DFT code and BoltzTraP2 26.3.1", "known_error": "In our only tests with gaps over 1 eV in r²SCAN, on three oxides and TiCoSb, whose gaps reach 2.2 eV, it fell short of all 14 measured coefficients, typically by a third. Our checks add no k-points between the lines that a note describes, so a value can occasionally be off by several times what they show, above all where many bands cross near an edge, as in a supercell."}, "notes": ["Each mass is that of one parabolic band with as many holes and the same conductivity or Seebeck coefficient.", "The values without an axis are for grains of all orientations side by side.", "While one sign of carrier conducts, the coefficient depends on how the relaxation time changes with energy, and not on its length. The second set of values has scattering in proportion to the density of states, which in doped crystals missed measurements by more, nearly always falling short, and sometimes had the wrong sign.", "Doping only moves the Fermi level in the static crystal's bands, which is crude at 10²¹ per cm³. Phonon drag and polarons are left out, and whether the crystal can be so doped or so heated isn't calculated.", "The remaining notes are on the crystal's structure and ground state.", "The gap in r²SCAN is typically 20 to 30% too narrow, by our tests."], "caution": "Some of these results are doubtful; see the notes after them.", "structure": {"cell": {"a": 9.725, "c": 7.299}, "sites": [["Sr", "4f", "1/3", "2/3", -0.0003], ["Sr", "6h", 0.0143, 0.2545, 0.25], ["P", "6h", 0.4001, 0.3679, 0.25], ["O", "6h", 0.1494, 0.6688, 0.25], ["O", "6h", 0.5362, 0.1197, 0.25], ["O", "12i", 0.0845, 0.3448, 0.5789], ["F", "2a", 0, 0, 0.25]], "relaxed_in": "r²SCAN", "starting_structure": "a measured one from the Crystallography Open Database"}, "values": {"net_doping_per_cm3": [1e+18, 1e+19, 1e+20, 1e+21], "seebeck_coefficient_microvolt_per_K": {"300 K": [752, 554, 356, 160], "600 K": [812, 614, 415, 217], "900 K": [844, 646, 447, 249]}, "seebeck_coefficient_with_scattering_by_density_of_states_microvolt_per_K": {"300 K": [730, 532, 334, 144], "600 K": [810, 611, 413, 218], "900 K": [842, 643, 445, 246]}, "seebeck_coefficient_by_axis_microvolt_per_K": {"a": {"300 K": [749, 550, 353, null], "600 K": [null, null, null, null], "900 K": [null, 663, null, 267]}, "c": {"300 K": [754, 556, 357, 159], "600 K": [806, 608, 409, 210], "900 K": [832, 634, 436, 236]}}, "conductivity_over_relaxation_time_1e18_per_ohm_m_s": {"300 K": [0.0023, 0.022, 0.22, 1.9], "600 K": [0.0013, 0.013, 0.13, 1.2], "900 K": [0.00091, 0.0091, 0.09, 0.85]}, "conductivity_over_relaxation_time_by_axis_1e18_per_ohm_m_s": {"a": {"300 K": [0.0013, 0.013, 0.12, null], "600 K": [null, null, null, null], "900 K": [null, 0.0056, null, 0.53]}, "c": {"300 K": [0.0042, 0.042, 0.42, 3.6], "600 K": [0.0024, 0.024, 0.24, 2.2], "900 K": [0.0016, 0.016, 0.16, 1.5]}}, "fermi_level_below_the_valence_band_top_eV": {"300 K": [-0.18, -0.12, -0.06, 0.0], "600 K": [-0.41, -0.29, -0.17, -0.05], "900 K": [-0.66, -0.48, -0.3, -0.12]}, "conductivity_mass_in_electron_masses": {"300 K": [13, 13, 13, 15], "600 K": [22, 22, 22, 24], "900 K": [31, 31, 31, 33]}, "seebeck_mass_in_electron_masses": {"300 K": [7.4, 7.4, 7.3, 6.7], "600 K": [5.9, 5.9, 5.9, 5.6], "900 K": [5.0, 5.0, 5.0, 4.8]}, "highest_power_factor_over_relaxation_time_1e10_W_per_m_K2_s": {"300 K": 5.0, "600 K": 5.6, "900 K": 5.3}, "doping_at_that_power_factor_per_cm3": {"300 K": 7e+20, "600 K": 1e+21, "900 K": 1e+21}, "seebeck_coefficient_at_that_power_factor_microvolt_per_K": {"300 K": 192, "600 K": 217, "900 K": 249}, "gap_of_these_bands_eV": 6.06}, "ground_state": {"method": "r²SCAN", "program": "dft", "energy_above_hull_meV_per_atom": 0, "magnetic_order": "none"}, "notes_on_the_results": {"notes": ["The holes are so heavy that they may hop rather than move in bands, which the calculation assumes.", "The bands have a gap of 6.06 eV, against a gap of 6.06 eV without spin–orbit coupling.", "Within 0.3 eV of their top, the valence bands have maxima at a point near k = (0.21, 0.08, 0) (one valley), at Γ (one valley, 0.03 eV lower), at Γ (one valley, 0.06 eV lower), at K (one valley, 0.08 eV lower) and further off at other points. Here k is in the reciprocal axes of the conventional cell. Valleys with a barrier of under 15 meV between them count as one. Where two bands cross, the interpolation can make the crossing look like a valley.", "The sums count the calculated bands' states within 1.2 eV of the band edges, with BoltzTraP2's limit on the Fermi function's argument (fd._FD_XMAX) set to 60. For the second set, our script finds the mean squared velocity at each energy in bins of 0.005 meV, on up to eight randomly shifted k-meshes.", "BoltzTraP2 interpolated the bands from 116 k-points that symmetry leaves distinct, and misses further points near the edges by about 1 meV. The crystal's lattice planes lie up to 8.4 Å apart, so each k-point near a band edge was put on a line of 16 across the zone, at right angles to those planes. As a check, the sums were repeated with lines of half as many, with other random shifts. That changes the given tables of Seebeck coefficients and conductivities by 5% or less, with a coefficient's size taken as at least 86 μV/K and at most 500. Any that it changes by over 5%, or doesn't give, is null, as is an axis's coefficient wherever its conductivity is. So is any mass or power factor that rests on one, or itself changes by over 10%, or whose best doping isn't settled.", "The highest power factor is sought among the dopings of 10¹⁷ to 10²¹ per cm³ that give the coefficient the carriers' own sign, and leave the Fermi level within 0.5 eV of the gap. At 600 and 900 K it is still rising at one of those limits."]}, "run_times": {"this_property": ["r²SCAN+SOC single point with band energies, 3 runs (42 atoms, 36 k-points): from 29 s (bands at 3 k-points) to 82 s (bands at 39 k-points) on 16 vCPUs (AMD EPYC), summing to 2.6 min.", "r²SCAN+SOC single point with band energies (42 atoms, 36 k-points, bands at 92 k-points): 4.2 min on 16 vCPUs (Intel Xeon).", "BoltzTraP2, band interpolation and Boltzmann transport, 2 runs (42 atoms, 22 bands): 23 s (116 irreducible k-points) and 26 s (60 irreducible k-points) on 4 vCPUs (AMD EPYC).", "BoltzTraP2, band interpolation and search for valleys (42 atoms, 22 bands, 30 irreducible k-points): 2 s on 4 vCPUs (AMD EPYC).", "Together these used 1.9 vCPU-hours."]}}